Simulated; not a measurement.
{"series": "Core levels of compounds of V, as free molecules", "what_changes": "the ligands", "about": "These values are gathered from the members' own records, and the series may have further members that aren't given here. A pair of members is compared in the methods that have both. The methods disagree on it if two put it in opposite orders, each by more than any stated margin, and it's otherwise too close to tell if one is within that margin. Signs are counted likewise. A percentage is null where the mean size is within the margin. Agreement between methods doesn't show that they're right.", "quantities": [{"quantity": "V 2p3/2 binding energy from the vacuum level, in eV", "methods_and_checks": ["Plane-wave PAW DFT in VASP 6.6.1, as the difference of total energies with and without a core hole, corrected on a surface for the hole's periodic images. Each functional takes the same structure, which r²SCAN+rVV10 in our DFT code relaxed, mostly from a learned potential's proposal. Each element's binding energies are tied to one measured line, so the functionals' agreement on their size shows little, and it's their changes between members that test them. The runs have a frozen core, and on our test molecules r²SCAN's 2p shifts of Al, Si, P and S were on average 6 to 7% larger than all-electron PySCF's, by up to 0.6 eV, and some metals' were off by as large a share or more. A small shift whose initial- and final-state parts nearly cancel can be off by a larger one. A member with unlike atoms of an element gives the sort that its note names. Unless the quantity names an element, that atom can be of another element from one member to the next, as the one that binds comes first. Outside metals each face has its own zero, its vacuum level, so a change of binding energy between faces includes that of their potentials, and spectra wouldn't show it as it stands. Members can differ in their site and coverage, and their own records have the known errors."], "members": [{"member": "VOCl3", "note": "2p3/2 of V bonded to O and 3 Cl; its sort is unchecked against measurements", "r²SCAN": 524.43, "HSE06": 524.43, "RPBE": 523.97, "PBEsol": 523.92}, {"member": "VO(OiPr)3", "note": "2p3/2 of V bonded to 4 O; its sort is unchecked against measurements", "r²SCAN": 522.33, "HSE06": 522.51, "RPBE": 521.9, "PBEsol": 521.88}], "agreement": {"margin": 0.1, "all methods": {"on_each_member's_sign": {"agree": 2, "disagree": 0}, "on_each_pair's_order": {"agree": 1, "disagree": 0}}, "HSE06 against r²SCAN": {"on_each_member's_sign": {"agree": 2, "disagree": 0}, "on_each_pair's_order": {"agree": 1, "disagree": 0}, "mean_difference": 0.09, "mean_absolute_difference_as_percent_of_the_mean_size": 0.0, "mean_absolute_difference_in_changes_between_members_as_percent_of_their_mean_size": 8.6}, "RPBE against r²SCAN": {"on_each_member's_sign": {"agree": 2, "disagree": 0}, "on_each_pair's_order": {"agree": 1, "disagree": 0}, "mean_difference": -0.445, "mean_absolute_difference_as_percent_of_the_mean_size": 0.1, "mean_absolute_difference_in_changes_between_members_as_percent_of_their_mean_size": 1.4}, "PBEsol against r²SCAN": {"on_each_member's_sign": {"agree": 2, "disagree": 0}, "on_each_pair's_order": {"agree": 1, "disagree": 0}, "mean_difference": -0.48, "mean_absolute_difference_as_percent_of_the_mean_size": 0.1, "mean_absolute_difference_in_changes_between_members_as_percent_of_their_mean_size": 2.9}}}, {"quantity": "O 1s binding energy from the vacuum level, in eV", "methods_and_checks": ["Plane-wave PAW DFT in VASP 6.6.1, as the difference of total energies with and without a core hole, corrected on a surface for the hole's periodic images. Each functional takes the same structure, which r²SCAN+rVV10 in our DFT code relaxed, mostly from a learned potential's proposal. Each element's binding energies are tied to one measured line, so the functionals' agreement on their size shows little, and it's their changes between members that test them. The runs have a frozen core, and on our test molecules r²SCAN's 2p shifts of Al, Si, P and S were on average 6 to 7% larger than all-electron PySCF's, by up to 0.6 eV, and some metals' were off by as large a share or more. A small shift whose initial- and final-state parts nearly cancel can be off by a larger one. A member with unlike atoms of an element gives the sort that its note names. Unless the quantity names an element, that atom can be of another element from one member to the next, as the one that binds comes first. Outside metals each face has its own zero, its vacuum level, so a change of binding energy between faces includes that of their potentials, and spectra wouldn't show it as it stands. Members can differ in their site and coverage, and their own records have the known errors."], "members": [{"member": "VOCl3", "note": "1s of O bonded to V; its sort is unchecked against measurements", "r²SCAN": 538.46, "HSE06": 538.59, "RPBE": 538.32, "PBEsol": 538.52}, {"member": "VO(OiPr)3", "note": "1s of O bonded to V; its sort is unchecked against measurements", "r²SCAN": 536.43, "HSE06": 536.54, "RPBE": 536.29, "PBEsol": 536.56}], "agreement": {"margin": 0.1, "all methods": {"on_each_member's_sign": {"agree": 2, "disagree": 0}, "on_each_pair's_order": {"agree": 1, "disagree": 0}}, "HSE06 against r²SCAN": {"on_each_member's_sign": {"agree": 2, "disagree": 0}, "on_each_pair's_order": {"agree": 1, "disagree": 0}, "mean_difference": 0.12, "mean_absolute_difference_as_percent_of_the_mean_size": 0.0, "mean_absolute_difference_in_changes_between_members_as_percent_of_their_mean_size": 1.0}, "RPBE against r²SCAN": {"on_each_member's_sign": {"agree": 2, "disagree": 0}, "on_each_pair's_order": {"agree": 1, "disagree": 0}, "mean_difference": -0.14, "mean_absolute_difference_as_percent_of_the_mean_size": 0.0, "mean_absolute_difference_in_changes_between_members_as_percent_of_their_mean_size": 0.0}, "PBEsol against r²SCAN": {"on_each_member's_sign": {"agree": 2, "disagree": 0}, "on_each_pair's_order": {"agree": 1, "disagree": 0}, "mean_difference": 0.095, "mean_absolute_difference_as_percent_of_the_mean_size": 0.0, "mean_absolute_difference_in_changes_between_members_as_percent_of_their_mean_size": 3.4}}}]}